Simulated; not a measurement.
{"formula": "MnIrO4", "space_group": "Cmmm", "property": "electric field gradients and quadrupole couplings", "method": {"name": "r²SCAN+U (U = 1.7 eV on Mn)", "program": "dft", "known_error": "These runs use the DFT code's usual PAW data, as the ground state did."}, "notes": ["The gradients are for atoms at rest. Vzz is the tensor's principal value of largest size. A coupling is the size of eQVzz/h, for the isotope's tabulated quadrupole moment Q (Stone, IAEA, INDC(NDS)-0833, 2021). A site's number counts its element's sites in the structure's order.", "Spin–orbit coupling is left out, which can move the gradients at and beside Ir. In our tests it moved some heavy elements' by next to nothing, and Bi's in Bi₂Se₃ by over half.", "The gradients are those of the magnetic state, whose order, uneven filling of the orbitals or slight distortion can give a site a gradient or an asymmetry that the structure's symmetry forbids. Where it makes a site's atoms differ, the largest is given. An NQR line leaves out the hyperfine field of that order, which would split it.", "The gradient at Ir depends on how its open d shell is filled, which spin–orbit coupling, left out here, can change. In our tests on four salts of Fe with nearly degenerate d orbitals, the splittings were mostly 1.6 to 3 times too large.", "The remaining notes are on the crystal's structure and ground state.", "The magnetic orders were compared without spin–orbit coupling, which is strong on Ir, and can change which is lowest.", "r²SCAN+U can choose the wrong magnetic order, or give one to a crystal that really has none."], "caution": "Some of these results are doubtful; see the notes after them.", "structure": {"cell": {"a": 6.291, "b": 6.27, "c": 3.113}, "sites": [["Mn", "2a", 0, 0, 0], ["Ir", "2c", 0.5, 0, 0.5], ["O", "4h", 0.1954, 0, 0.5], ["O", "4i", 0, 0.3034, 0]], "relaxed_in": "r²SCAN+U (U = 1.7 eV on Mn)", "starting_structure": "a calculated one from the Open Quantum Materials Database"}, "values": {"sites": {"Mn": {"Vzz_1e21_V_per_m2": 2.4, "asymmetry": 0.93, "isotope": "55Mn", "quadrupole_coupling_size_MHz": 19.1, "highest_NQR_line_MHz": 5.11}, "Ir": {"Vzz_1e21_V_per_m2": 20.2, "asymmetry": 0.58, "Vzz_axis": "along b", "isotope": "191Ir", "quadrupole_coupling_size_MHz": 399, "highest_NQR_line_MHz": 210}, "O1": {"Vzz_1e21_V_per_m2": -7.09, "asymmetry": 0.29, "isotope": "17O", "quadrupole_coupling_size_MHz": 4.39, "highest_NQR_line_MHz": 1.3}, "O2": {"Vzz_1e21_V_per_m2": -10.7, "asymmetry": 0.05, "isotope": "17O", "quadrupole_coupling_size_MHz": 6.61, "highest_NQR_line_MHz": 1.98}}}, "ground_state": {"method": "r²SCAN+U", "program": "dft", "energy_above_hull_meV_per_atom": 11, "magnetic_order": "ferrimagnetic"}, "notes_on_the_results": {"notes": ["By Löwdin's projections in the DFT code, Ir's d orbitals hold 6.85 electrons, and dxy + dx²−y² − (dxz + dyz)/2 − dz² is −0.12, with z along the axis of Vzz. These counts move charge from anions to cations, so they compare only between sites with like neighbours, and to about 0.03 electron. A positive imbalance makes Vzz more positive, but uneven p orbitals, which aren't counted, often outweigh it.", "The gradient at Ir is less sure than the known error says.", "At Mn, O1 and O2, a coarser mesh of k-points may change the gradient by up to a quarter, or by 0.04 × 10²¹ V/m² where it is small.", "Where the asymmetry is near 1, Vzz's sign and axis say little.", "The remaining notes are on the crystal's structure and ground state.", "The electrons with a U may settle in several states, and this is the lowest that a search found in this cell.", "The crystal comes out as a metal with its U, which suits insulators: a U favours moments, and an order of charges or orbitals that would open a gap can be missed."]}, "run_times": {"this_property": ["r²SCAN+U single point with electric field gradients (6 atoms, 6,084 k-points, spin-polarised): 41 s on 16 vCPUs (Intel Xeon).", "r²SCAN+U single point with electric field gradients on a coarser k-mesh as a check (6 atoms, 2,940 k-points, spin-polarised): 45 s on 4 vCPUs (Intel Xeon).", "r²SCAN+U single point (6 atoms, 1,440 k-points, spin-polarised): 1.7 min on 4 vCPUs (Intel Xeon).", "Together these used 21 vCPU-minutes."]}}